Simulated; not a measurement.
{"formula": "SrCaV(PO4)2", "space_group": "P-1", "property": "band gap and magnetic moments under pressure", "method": {"name": "r²SCAN+U (U = 1 eV on V), from cells of slightly less and more volume with the shape and atoms relaxed, at 0 K", "program": "dft", "known_error": "In our tests of r²SCAN on nine mostly stiff crystals without moments, the gap's dE/d ln V was on average 1.0 eV from the measured one and its dE/dP 7 meV per GPa, though a soft crystal's error per GPa can be many times that, and those tests say nothing of a magnet's slopes."}, "notes": ["The remaining notes are on the crystal's structure and ground state.", "In our tests on oxides, the gap in r²SCAN with a U missed measured ones by 0.5 eV on average, and was about as often too wide as too narrow.", "r²SCAN+U can choose the wrong magnetic order, or give one to a crystal that really has none."], "values": {"gap_slope_with_pressure_meV_per_GPa": 21.9, "gap_slope_with_log_volume_eV": -1.75, "least_direct_gap_slope_with_log_volume_eV": -1.81, "log_moment_slope_with_log_volume": 0.12, "hydrostatic_bulk_modulus_GPa": 80.1}, "structure": {"cell": {"a": 5.669, "b": 6.832, "c": 9.48, "alpha": 109.39, "beta": 101.53, "gamma": 97.84}, "sites": [["Sr", "2i", 0.2256, 0.1981, 0.4365], ["Ca", "2i", 0.5218, 0.4288, 0.1664], ["V", "2i", 0.1438, 0.8541, 0.0612], ["P", "2i", 0.1236, 0.5856, 0.2795], ["P", "2i", 0.3457, 0.032, 0.7976], ["O", "2i", 0.0965, 0.4178, 0.1162], ["O", "2i", 0.1004, 0.4602, 0.6597], ["O", "2i", 0.1386, 0.965, 0.8693], ["O", "2i", 0.1563, 0.8061, 0.2689], ["O", "2i", 0.2384, 0.0165, 0.6341], ["O", "2i", 0.361, 0.5649, 0.3821], ["O", "2i", 0.4605, 0.1094, 0.1998], ["O", "2i", 0.4975, 0.2597, 0.9088]], "relaxed_in": "r²SCAN+U (U = 1 eV on V)", "starting_structure": "a calculated one from the Materials Project"}, "ground_state": {"method": "r²SCAN+U", "program": "dft", "energy_above_hull_meV_per_atom": 29, "band_gap_eV": 2.99, "magnetic_order": "antiferromagnetic"}, "notes_on_the_results": {"notes": ["With 2% less and more volume (steps of 0.02 in ln V), and the shape and atoms relaxed, in the same magnetic order, the pressure changes by +1.66 and −1.55 GPa, which is a bulk modulus of 80.1 GPa. Each 1% of volume changes a by 0.32%, b by 0.40% and c by 0.35%, and the angles too.", "The r²SCAN+U gap changes by +34 meV when squeezed and by −36 meV when stretched, so dE/d ln V is −1.75 eV and dE/dP is 21.9 meV per GPa.", "The least direct gap changes by +35 meV when squeezed and by −37 meV when stretched, so its dE/d ln V is −1.81 eV and its dE/dP is 22.6 meV per GPa.", "The integral of the spin density's size, which is 0.23 μB per atom, changes by −0.26% when squeezed and by +0.22% when stretched, so d ln m/d ln V is 0.12."]}, "run_times": {"this_property": ["r²SCAN+U relaxation in a fixed cell, 9 runs (52 atoms, 72 k-points, spin-polarised): from 2.8 min (3 steps) to 6.1 min (6 steps) on 16 vCPUs (AMD EPYC), summing to 40 min.", "r²SCAN+U single point with band energies, 3 runs (52 atoms, 72 k-points, bands at 44 k-points, spin-polarised): 87 to 99 s each on 16 vCPUs (AMD EPYC), summing to 4.7 min.", "Together these used 12 vCPU-hours."]}}